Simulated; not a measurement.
{"formula": "TlCoGaF6", "space_group": "C2", "property": "orbital make-up of the electronic states", "method": {"name": "r²SCAN+U (U = 2.3 eV on Co), with Löwdin's projections of the states", "program": "our DFT code", "known_error": "In our tests on eleven compounds of Cr to Ni, VASP's U, which acts on other orbitals than our DFT code's, gave the d states 1 to 9 points more of the valence edge, in one made the lowest empty state another band's, and moved the d states' centre up by up to 0.4 eV and the anion's p down by up to 0.6 in the five where those were compared, while another choice of orbitals often changes a share by 10 to 60% of itself."}, "notes": ["Our DFT code projects the states on free atoms' orbitals, made orthogonal by Löwdin's method, and our own script averages over energy, so counts and shares are approximate.", "A shell's centre is the mean energy of the middle 80% of its filled states, over all its element's atoms, and its marks are the means around their 10% and 90% points. Its count includes its share of the bonds, so a formally empty shell has one too.", "What a shell has below the lowest energy that is counted, as in the 2s bands of N, O and F, is left out, so its count can be short.", "Energies are from the valence-band top, and states are counted down to −12 eV, or −17 for Tl 6s and Ga 4s. A shell may have gaps between its marks, so its centre is a mean and needn't be a level. Weight in a distant band can pull a mark far out, and the centre too.", "The U lowers the filled states of the shell that it acts on and raises the empty ones, so these figures depend on its size.", "The shares of the highest filled and the lowest empty state are means over any states that are degenerate with them. Those within 0.3 eV can differ, since a flatter band nearby can outweigh that state.", "The rest of the states lies in shells that aren't named, such as most elements' outer s, or in no orbital, as between the atoms. Most metals' empty p shells aren't projected on, so their neighbours' counts and shares take in part of that weight.", "These states are calculated without spin–orbit coupling, which would split Tl 6p.", "The remaining notes are on the crystal's structure and ground state.", "The crystal's structure is within 0.1 Å of space group P312.", "In our tests on five chlorides and bromides, the gap in r²SCAN with a U was up to 1.5 eV too narrow. We have tested no fluoride, whose gap may be several eV too narrow.", "r²SCAN+U can choose the wrong magnetic order, or give one to a crystal that really has none.", "With a U, an order of the d orbitals can distort a crystal far more than it really does."], "caution": "The crystal's structure or ground state is in some doubt; see the notes after the results.", "values": {"filled_shells": {"Tl 6s": {"electrons_per_atom": 1.9, "centre_eV": -2.08, "lower_mark_eV": -5.0, "upper_mark_eV": -0.8}, "Tl 6p": {"electrons_per_atom": 0.3, "centre_eV": -3.91, "lower_mark_eV": -5.4, "upper_mark_eV": -2.3}, "Co 3d": {"electrons_per_atom": 7.1, "centre_eV": -2.12, "lower_mark_eV": -5.3, "upper_mark_eV": -0.1}, "Ga 4s": {"electrons_per_atom": 0.4, "centre_eV": -6.97, "lower_mark_eV": -7.1, "upper_mark_eV": -6.0}, "Ga 4p": {"electrons_per_atom": 0.6, "centre_eV": -5.04, "lower_mark_eV": -5.7, "upper_mark_eV": -2.8}, "F 2p": {"electrons_per_atom": 5.6, "centre_eV": -3.84, "lower_mark_eV": -5.7, "upper_mark_eV": -2.4}}, "shares_within_0.3_eV_of_the_valence_band_top_percent": {"Co 3d": 87, "F 2p": 12, "Tl 6s": 1}, "shares_within_0.3_eV_of_the_conduction_band_bottom_percent": {"Co 3d": 96, "F 2p": 3, "the rest": 1}, "shares_of_the_highest_filled_state_percent": {"Co 3d": 80, "F 2p": 15, "Tl 6s": 4}, "shares_of_the_lowest_empty_state_percent": {"Co 3d": 96, "F 2p": 2, "Ga 4s": 1, "the rest": 1}, "other_spins_edge_below_the_valence_band_top_eV": 0.51, "other_spins_edge_above_the_conduction_band_bottom_eV": 0.44, "top_and_bottom_have_opposite_spins": false}, "structure": {"cell": {"a": 5.298, "b": 9.161, "c": 6.025, "beta": 90.16}, "sites": [["Tl", "2a", 0, 0, 0], ["Co", "2b", 0, 0.6671, 0.5], ["Ga", "2b", 0, 0.3337, 0.5], ["F", "4c", 0.1159, 0.4899, 0.6809], ["F", "4c", 0.1724, 0.1934, 0.6777], ["F", "4c", 0.2041, 0.8166, 0.6766]], "relaxed_in": "r²SCAN+U (U = 2.3 eV on Co)", "starting_structure": "a calculated one from the Alexandria database"}, "ground_state": {"method": "r²SCAN+U", "program": "our DFT code", "energy_above_hull_meV_per_atom": 27, "magnetic_order": "ferromagnetic", "kind_of_order_is_decided_in_this_method": false}, "notes_on_the_results": {"notes": ["The remaining notes are on the crystal's structure and ground state.", "The crystal's relaxation began in space group P312 with 9 atoms in the primitive cell, and didn't keep that symmetry.", "The magnetic order is undecided, since the lowest states are too close to rank with confidence.", "The electrons with a U may settle in several states, and this is the lowest that a search found in this cell."]}, "run_times": {"this_property": ["Our DFT code, r²SCAN+U single point with density of states (9 atoms, 144 k-points, 1,296-point k-mesh for the density of states, spin-polarised): 49 s on 16 vCPUs (AMD EPYC)."]}}